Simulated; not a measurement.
{"formula": "Bi2GeSe4", "space_group": "R-3m", "property": "Seebeck coefficient against doping and temperature", "of": {"carriers": "electrons"}, "method": {"name": "Boltzmann equation at a constant relaxation time, on r²SCAN's bands with spin–orbit coupling and without rVV10", "program": "The DFT code and BoltzTraP2 26.3.1", "known_error": "In our tests on 18 doped crystals with gaps under 1 eV in r²SCAN, it missed 76 measured coefficients by 24 μV/K in the median, and nine in ten by under 100. Our checks add no k-points between the lines that a note describes, so a value can occasionally be off by several times what they show, above all where many bands cross near an edge, as in a supercell."}, "notes": ["Each mass is that of one parabolic band with as many electrons and the same conductivity or Seebeck coefficient. Those are of the electrons alone, and count the undoped crystal's own among them.", "The values without an axis are for grains of all orientations side by side.", "While one sign of carrier conducts, the coefficient depends on how the relaxation time changes with energy, and not on its length. The second set of values has scattering in proportion to the density of states, which in doped crystals missed measurements by more, nearly always falling short, and sometimes had the wrong sign.", "Doping only moves the Fermi level in the static crystal's bands, which is crude at 10²¹ per cm³. Phonon drag and polarons are left out, and whether the crystal can be so doped or so heated isn't calculated.", "The remaining notes are on the crystal's structure and ground state.", "The ground state's two gaps alone don't show whether spin–orbit coupling has inverted the bands.", "Without spin–orbit coupling, the gap in r²SCAN+rVV10 of a compound of Pb, Bi or Po can be far wider than the real one, as it is in PbTe and Bi₂Te₃.", "With spin–orbit coupling a gap in r²SCAN+rVV10 is usually too narrow, unless the bands are inverted, so it needn't be nearer the real one than the gap without."], "caution": "Some of these results are doubtful; see the notes after them.", "values": {"net_doping_per_cm3": [1e+18, 1e+19, 1e+20, 1e+21], "seebeck_coefficient_microvolt_per_K": {"300 K": [-273, -120, -52, null], "600 K": [-61, -197, -99, null], "900 K": [33, -54, -143, null]}, "seebeck_coefficient_with_scattering_by_density_of_states_microvolt_per_K": {"300 K": [-200, -46, 6, null], "600 K": [-165, -112, -9, null], "900 K": [-111, -107, -38, null]}, "seebeck_coefficient_by_axis_microvolt_per_K": {"a": {"300 K": [-274, -122, -53, null], "600 K": [-105, -204, -100, null], "900 K": [-20, -95, -144, null]}, "c": {"300 K": [-257, -99, -16, null], "600 K": [242, -104, -73, null], "900 K": [330, 250, -141, null]}}, "conductivity_over_relaxation_time_1e18_per_ohm_m_s": {"300 K": [0.16, 1.3, 6.3, null], "600 K": [0.38, 1.0, 5.8, null], "900 K": [1.6, 1.7, 5.3, null]}, "conductivity_over_relaxation_time_by_axis_1e18_per_ohm_m_s": {"a": {"300 K": [0.22, 1.8, 9.1, null], "600 K": [0.5, 1.4, 8.3, null], "900 K": [2.0, 2.2, 7.6, null]}, "c": {"300 K": [0.044, 0.32, 0.74, null], "600 K": [0.14, 0.22, 0.76, null], "900 K": [0.71, 0.6, 0.85, null]}}, "undoped_seebeck_coefficient_microvolt_per_K": {"300 K": -68, "600 K": 16, "900 K": 44}, "undoped_seebeck_coefficient_with_scattering_by_density_of_states_microvolt_per_K": {"300 K": -193, "600 K": -156, "900 K": -111}, "undoped_seebeck_coefficient_by_axis_microvolt_per_K": {"a": {"300 K": -93, "600 K": -36, "900 K": -10}, "c": {"300 K": 120, "600 K": 320, "900 K": 337}}, "undoped_conductivity_over_relaxation_time_1e18_per_ohm_m_s": {"300 K": 0.012, "600 K": 0.35, "900 K": 1.6}, "undoped_conductivity_over_relaxation_time_by_axis_1e18_per_ohm_m_s": {"a": {"300 K": 0.016, "600 K": 0.46, "900 K": 2.0}, "c": {"300 K": 0.0042, "600 K": 0.15, "900 K": 0.72}}, "undoped_carriers_of_each_sign_per_cm3": {"300 K": 4.3e+16, "600 K": 2.1e+18, "900 K": 1.3e+19}, "fermi_level_above_the_conduction_band_bottom_eV": {"300 K": [-0.01, 0.07, 0.22, null], "600 K": [-0.05, 0.03, 0.2, null], "900 K": [-0.03, 0.0, 0.17, null]}, "conductivity_mass_in_electron_masses": {"300 K": [0.18, 0.22, 0.45, null], "600 K": [0.27, 0.3, 0.49, null], "900 K": [0.4, 0.41, 0.54, null]}, "seebeck_mass_in_electron_masses": {"300 K": [0.18, 0.21, 0.38, null], "600 K": [0.25, 0.27, 0.38, null], "900 K": [0.34, 0.35, 0.45, null]}, "highest_power_factor_over_relaxation_time_1e10_W_per_m_K2_s": {"300 K": 1.9, "600 K": 13, "900 K": 35}, "doping_at_that_power_factor_per_cm3": {"300 K": 6e+20, "600 K": 7e+20, "900 K": 8e+20}, "seebeck_coefficient_at_that_power_factor_microvolt_per_K": {"300 K": -30, "600 K": -75, "900 K": -112}, "with_a_coefficient_of_at_least_100_microvolt_per_K": {"highest_power_factor_over_relaxation_time_1e10_W_per_m_K2_s": {"300 K": 1.9, "600 K": 5.8}, "doping_at_that_power_factor_per_cm3": {"300 K": 1e+19, "600 K": 7e+19}, "seebeck_coefficient_at_that_power_factor_microvolt_per_K": {"300 K": -117, "600 K": -116}}, "gap_of_these_bands_eV": 0.21}, "structure": {"cell": {"a": 4.092, "c": 39.115}, "sites": [["Bi", "6c", 0, 0, 0.4237], ["Ge", "3a", 0, 0, 0], ["Se", "6c", 0, 0, 0.1307], ["Se", "6c", 0, 0, 0.2935]], "relaxed_in": "r²SCAN+rVV10", "starting_structure": "a calculated one from the Alexandria database"}, "ground_state": {"method": "r²SCAN+rVV10", "program": "dft", "energy_above_hull_meV_per_atom": 27, "magnetic_order": "none"}, "notes_on_the_results": {"notes": ["The undoped crystal's own electrons and holes change the coefficient by 10 μV/K or more up to 10¹⁹ per cm³ at 600 K and up to 10¹⁹ at 900 K, and the second set's often at heavier doping and lower temperature too. Those values, of which some even have their sign reversed, hang on the gap, and on giving electrons and holes the same relaxation time. r²SCAN usually makes a gap too narrow. HSE06 gives these bands a gap of 0.33 eV.", "The bands have a gap of 0.21 eV, against a gap of 0.69 eV without spin–orbit coupling.", "The sums count the calculated bands' states within 1.2 eV of the band edges, with BoltzTraP2's limit on the Fermi function's argument (fd._FD_XMAX) set to 60. For the second set, our script finds the mean squared velocity at each energy in bins of 0.005 meV, on up to eight randomly shifted k-meshes.", "BoltzTraP2 interpolated the bands from 2,283 k-points that symmetry leaves distinct, and misses further points near the edges by about 1 meV. The crystal's lattice planes lie up to 13.0 Å apart, so each k-point near a band edge was put on a line of 16 across the zone, at right angles to those planes. As a check, the sums were repeated with lines of half as many, and with a Fourier series that is smoother from one line to the next, and on a coarser mesh of the interpolated bands, each time with other random shifts. That changes the given tables of Seebeck coefficients and conductivities by 1% or less, with a coefficient's size taken as at least 86 μV/K and at most 500.", "The undoped values hang on the gap, and the coefficient above all on the assumption that electrons and holes have the same relaxation time. At 600 and 900 K the two sets disagree even in its sign, so the bands alone don't settle it. At 300 K they hold only for a perfect crystal, since a real one's defects can outnumber so few carriers.", "A null Seebeck coefficient at one doping is where the Fermi level would lie over 0.5 eV beyond the gap, which wasn't calculated.", "The highest power factor is sought among the dopings of 10¹⁷ to 10²¹ per cm³ that give the coefficient the carriers' own sign, and leave the Fermi level within 0.5 eV of the gap. At 300, 600 and 900 K it is still rising at one of those limits. At 300 and 600 K its coefficient is under 100 μV/K in size, so the carriers' own conduction of heat would leave a poor thermoelectric."]}, "run_times": {"this_property": ["r²SCAN single point, 2 runs (7 atoms): 9 s (64 k-points) and 13 s (256 k-points) on 4 vCPUs (AMD EPYC).", "r²SCAN single point with band energies, 2 runs (7 atoms, 64 k-points): 7 s (bands at 3 k-points) and 14 s (bands at 49 k-points) on 4 vCPUs (AMD EPYC).", "r²SCAN+SOC single point with band energies, 3 runs (7 atoms, 64 k-points): from 11 s (bands at 30 k-points) to 30 s (bands at 172 k-points) on 16 vCPUs (AMD EPYC), summing to 70 s.", "r²SCAN+SOC single point with band energies, 10 runs (7 atoms, 64 k-points): from 20 s (bands at 12 k-points) to 5.6 min (bands at 223 k-points) on 4 vCPUs, summing to 35 min.", "BoltzTraP2, band interpolation and Boltzmann transport, 4 runs (7 atoms, 6 bands): from 36 s (1,151 irreducible k-points) to 95 s (2,283 irreducible k-points) on 4 vCPUs (Intel Xeon), summing to 4.4 min.", "Together these used 3.0 vCPU-hours."]}}